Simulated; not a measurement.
{"formula": "Fr2CdFe(CN)6", "space_group": "Fm-3m", "property": "spin–orbit splittings at the band edges", "method": {"name": "r²SCAN with spin–orbit coupling", "program": "dft", "known_error": "In our tests on 11 semiconductors with no atom heavier than tellurium, r²SCAN's split-off energies were typically 5% under the measured ones (in Carrier and Wei, arXiv:cond-mat/0403409), while its gaps are usually too narrow, and its spin splittings have had only one test against measurement (Sakano et al., arXiv:1205.3005)."}, "notes": ["The bands, and so the gap, were made self-consistent with spin–orbit coupling, with no atom moved.", "The crystal has an inversion, which with time reversal keeps every level twofold, so no band's spins are split.", "The remaining notes are on the crystal's structure and ground state.", "Nearly all the compounds of Fr from which the hull is built are copies of like elements' compounds, so a missing competing phase is likelier than usual.", "The gap in r²SCAN is typically 20 to 30% too narrow, by our tests."], "values": {"r²SCAN_gap_without_the_coupling_eV": 4.54, "r²SCAN_gap_with_the_coupling_eV": 4.52, "valence_top_at": "X", "conduction_bottom_at": "Γ", "valence_spin_splitting_meV": 0, "valence_spin_splitting_coefficient_α_eV_Å": 0, "conduction_spin_splitting_meV": 0, "conduction_spin_splitting_coefficient_α_eV_Å": 0}, "structure": {"cell": {"a": 10.727}, "sites": [["Fr", "8c", 0.25, 0.25, 0.25], ["Cd", "4a", 0, 0, 0], ["Fe", "4b", 0.5, 0.5, 0.5], ["C", "24e", 0.3251, 0, 0], ["N", "24e", 0.2162, 0, 0]], "relaxed_in": "r²SCAN", "starting_structure": "a guess, made by putting other elements into another crystal's structure, with its cell estimated from like compounds, by learned potentials and a fit to DFT's volumes"}, "ground_state": {"method": "r²SCAN", "program": "dft", "energy_above_hull_meV_per_atom": 0, "magnetic_order": "none"}, "notes_on_the_results": {"notes": ["Without the coupling, the valence edge at X has three levels within 246 meV. With it, the second pair of levels there lies 49 meV lower than the first, and the third 275 meV lower. The closest fit to one threefold level has a split-off energy of 68 meV. That doesn't count as a value, since unrelated levels can fit an energy so far under their spread by chance.", "Without the coupling, the conduction edge isn't a threefold level that lies clear of the other bands, so it gets no split-off energy."]}, "run_times": {"this_property": ["r²SCAN+SOC single point with band energies (16 atoms, 3×3×3 k-mesh, with a search for the band edges over many further k-points): 80 s on 16 vCPUs (Intel Xeon)."]}}